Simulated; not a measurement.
{"formula": "Ca2PaH8", "space_group": "Immm", "property": "electric field gradients and quadrupole couplings", "method": {"name": "r²SCAN", "program": "dft", "known_error": "In our tests on 74 crystals, none a known magnet or with a U, 83 quadrupole couplings lay typically 10% from the measured ones, but small ones can be far off, and in four salts with nearly degenerate d orbitals Fe's Mössbauer splittings were mostly 1.6 to 3 times too large."}, "notes": ["The gradients are for atoms at rest. Vzz is the tensor's principal value of largest size. A coupling is the size of eQVzz/h, for the isotope's tabulated quadrupole moment Q (Stone, IAEA, INDC(NDS)-0833, 2021). A site's number counts its element's sites in the structure's order.", "Spin–orbit coupling is left out, which can move the gradients at and beside Pa. In our tests it moved some heavy elements' by next to nothing, and Bi's in Bi₂Se₃ by over half.", "The gradients are those of the magnetic state, whose order, uneven filling of the orbitals or slight distortion can give a site a gradient or an asymmetry that the structure's symmetry forbids. Where it makes a site's atoms differ, the largest is given. An NQR line leaves out the hyperfine field of that order, which would split it.", "Our tests had no ²H.", "The remaining notes are on the crystal's structure and ground state.", "Few compounds of Pa have been made, so a missing competing phase is likelier than usual.", "A partly filled 5f shell has several states in r²SCAN, and a calculation can end in one that is up to 0.1 eV per atom above the lowest, with another gap and another ranking of the magnetic orders. In our tests, r²SCAN's volumes for metals with moments on uranium, plutonium or americium ran from 6% too small to 15% too large.", "The ground state's moments on protactinium are the spins alone, without the orbital moments that spin–orbit coupling brings. The real moments on protactinium, and their order, may be quite different, and in many such metals they vanish.", "r²SCAN can give a metal moments that are too large, or that the real one lacks, and can choose the wrong order."], "caution": "The crystal's structure or ground state is in some doubt; see the notes after the results.", "structure": {"cell": {"a": 3.589, "b": 5.601, "c": 11.157}, "sites": [["Ca", "4i", 0, 0, 0.3219], ["Pa", "2a", 0, 0, 0], ["H", "4h", 0, 0.2307, 0.5], ["H", "4j", 0.5, 0, 0.1365], ["H", "8l", 0, 0.2591, 0.1536]], "relaxed_in": "r²SCAN", "starting_structure": "a calculated one from the Alexandria database"}, "values": {"sites": {"Ca": {"Vzz_1e21_V_per_m2": 0.86, "asymmetry": 0.2, "Vzz_axis": "along c", "isotope": "43Ca", "quadrupole_coupling_size_MHz": 0.853, "highest_NQR_line_MHz": 0.182}, "Pa": {"Vzz_1e21_V_per_m2": null}, "H1": {"Vzz_1e21_V_per_m2": -0.12, "asymmetry": 0.56, "isotope": "2H", "quadrupole_coupling_size_MHz": 0.0086, "highest_NQR_line_MHz": 0.0077}, "H2": {"Vzz_1e21_V_per_m2": -0.26, "asymmetry": 0.7, "isotope": "2H", "quadrupole_coupling_size_MHz": 0.018, "highest_NQR_line_MHz": 0.017}, "H3": {"Vzz_1e21_V_per_m2": 0.27, "asymmetry": 0.35, "isotope": "2H", "quadrupole_coupling_size_MHz": 0.019, "highest_NQR_line_MHz": 0.016}}}, "ground_state": {"method": "r²SCAN", "program": "dft", "energy_above_hull_meV_per_atom": 0, "magnetic_order": "ferromagnetic", "kind_of_order_is_decided_in_this_method": false}, "notes_on_the_results": {"notes": ["In 10²¹ V/m², Vzz comes out as +19.8 (asymmetry 0.53) at Pa. That isn't given as a value, since the f shell may be partly filled, and this calculation can't be relied on for which of its orbitals are filled.", "At H1, H2 and H3, a coarser mesh of k-points may change the gradient by up to a quarter, or by 0.04 × 10²¹ V/m² where it is small.", "The remaining notes are on the crystal's structure and ground state.", "The magnetic order is undecided, since an order that lay near or below parallel spins in rougher runs has no final run on this structure.", "The ground state's Fermi level lies about 0.4 eV above a gap of about 1.8 eV, with 1 electron between them for every 11 atoms. DFT can miss strong correlation in the 5f bands of protactinium, so the real states at the Fermi level may be quite different."]}, "run_times": {"this_property": ["r²SCAN single point with electric field gradients (44 atoms, 240 k-points, spin-polarised): 21 min on 32 vCPUs (Intel Xeon).", "r²SCAN single point with electric field gradients (44 atoms, 120 k-points, spin-polarised): 17 min on 16 vCPUs (Intel Xeon).", "Together these used 16 vCPU-hours."]}}